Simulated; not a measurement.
{"formula": "Nb6MnAl2", "space_group": "P-62m", "property": "magnetocrystalline anisotropy and orbital moments", "method": {"name": "r²SCAN with spin–orbit coupling, in the projected form, by second variation, summed by tetrahedra", "program": "dft", "known_error": "On 20 ferromagnetic metals in our tests, given their measured structures and orders, it had the measured easy direction for 16 and the anisotropy constant within a factor of two for 10, but another order can reverse its sign. r²SCAN has no unique form for spins that can tilt. On 60 random magnets with small cells, in the DFT code but with smearing, older PAW data and coarser k-meshes, the spin–orbit part in its multicollinear form, which we trust less, differed from the projected form's by a median of 21%, and had the other sign for 6. In the projected form, second variation came within 10% of self-consistent runs for 56 of the 58 of those that had both."}, "notes": ["The anisotropy is for 0 K, and includes the dipolar energy. We haven't tested the orbital moments against measurements.", "An element's sites are numbered as they come in the structure.", "The remaining notes are on the crystal's structure and ground state.", "r²SCAN can give a metal moments that are too large, or that the real one lacks, and can choose the wrong order."], "structure": {"cell": {"a": 7.33, "c": 3.289}, "sites": [["Nb", "3f", 0.409, 0, 0], ["Nb", "3g", 0.7449, 0, 0.5], ["Mn", "1a", 0, 0, 0], ["Al", "2d", "1/3", "2/3", 0.5]], "relaxed_in": "r²SCAN", "starting_structure": "a calculated one from the Alexandria database"}, "values": {"anisotropy_constant_MJ_per_m3": -0.23, "anisotropy_energy_meV_per_magnetic_atom": -0.22, "easy_plane_at_right_angles_to": "c", "direction_is_clear_of_the_k_point_error": true, "orbital_moments_μB": {"spins along c": {"Nb2": -0.011, "Mn": 0.007}, "spins along a": {"Nb2": -0.007, "Mn": 0.003}}}, "ground_state": {"method": "r²SCAN", "program": "dft", "energy_above_hull_meV_per_atom": 120, "magnetic_order": "ferromagnetic"}, "notes_on_the_results": {"notes": ["Spin–orbit coupling is added to the collinear state by second variation. In r²SCAN the spin moments within atomic spheres are Nb2 −0.20, Mn 1.34 μB.", "The spins lie in the plane at right angles to c. Along c they cost 0.221 meV per magnetic atom more, so K = −0.232 MJ/m³, to within about 0.078 from the k-points and how they are summed.", "In meV per magnetic atom, the energy along a less that along c is made of −0.184 from spin–orbit coupling in second variation with smearing, −0.039 from removing the smearing and +0.001 from the dipolar fields between the atoms (without a sample's shape). Half the change in each element's spin–orbit energy is Nb −0.200, Mn +0.014, Al −0.001. That splits what two elements cause together equally between them, and would add up to the first part if second order were exact.", "Orbital moments are means over a site's atoms, projected on orthogonalised (Löwdin) atomic orbitals, in second variation, and positive where parallel to the atom's spin.", "The dipolar part is summed over the spin density of the run without spin–orbit coupling. It leaves out each atom's field on itself, taking an atom to be all the points that lie nearest to it. With touching spheres as the atoms, it would be −0.001 meV per magnetic atom, in place of +0.001.", "In its projected form, r²SCAN sees the spin density only along the direction that is being tested, so a tilt of the spins away from that direction has no exchange field.", "The finest k-mesh has 2,200 points. The directions' energies are summed on it by tetrahedra, which have no smearing but converge more slowly with the k-mesh. The density, the spin and orbital moments and the elements' shares have a Gaussian smearing of 0.1 eV. The PAW data and the cutoff, of 528 eV, are the defaults of the DFT code."]}, "run_times": {"this_property": ["r²SCAN single point (9 atoms, 275 k-points, spin-polarised): 31 s on 4 vCPUs (Intel Xeon).", "NumPy and SciPy, dipolar sum over the spin density: 7 s on 4 vCPUs (Intel Xeon).", "r²SCAN single point with force-theorem magnetic anisotropy, continued from the converged state (9 atoms, 275 k-points, 2,200-point k-mesh for the non-self-consistent bands, spin-polarised): 2.9 min on 4 vCPUs (Intel Xeon).", "Together these used 14 vCPU-minutes."]}}